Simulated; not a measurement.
{"material": "PtS₂ on Mo₀.₇₅W₀.₂₅S₂", "family": "stacked monolayers of transition-metal dichalcogenides", "design": {"first": "Mo0.75W0.25S2", "second": "PtS2"}, "what": "The band offsets of one monolayer on another. The barrier for an electron is the second sheet's conduction edge less the first's, and for a hole the first's valence edge less the second's. Where a sheet's two faces are of different elements, the one named last faces the other sheet. A polar sheet's free structure may be given either way up. No sheet's stability was tested. Structures are Cartesian, in Å.", "method": "Each free sheet is relaxed in r²SCAN+rVV10 within its structure type, after a rough relaxation in PBEsol. Its band edges against the vacuum are HSE06's, with r²SCAN's shift by spin–orbit coupling. A slightly strained common cell, relaxed in r²SCAN+rVV10, adds the dipole that joining makes. It stands for a twisted or incommensurate stack, on which the spacing and binding depend. The sheets' mixing of states and screening of each other are left out, as are excitons, and an alloy is one ordered cell. All is in VASP, without spin polarisation.", "check_against_measurements": {"summary": "Five measured barriers for electrons, all between dichalcogenides of Mo, W or Pt, were missed by 0.07 eV on average, and the difference between two that share a sheet by 0.13 eV, against 0.29 for predicting no change. Three are differences of excitons' energies that neglect their binding, so are probably too small (Baranowski 2017, Catanzaro 2023, Zhao 2024), one is converted from a valence offset (Li 2021, with Goryca 2019's gaps), and the only one from tunnelling spectra was missed by 0.26 eV (Zhang 2025). No polar sheet, no sheet of Zr, Hf or Pd, and no gap or binding energy was checked.", "properties": {"barrier for electrons": {"bar": "missed, with only five measured junctions and four independent changes, where it asks for six of each (their error in a change was 0.13 eV, against 0.29 for predicting none)", "least_change_taken_as_resolved": "0.3 eV"}}, "failed": {"barrier for holes": "an error in a change of 1.12 eV, against a bar of 0.35 and 1.07 for predicting no change, mostly through three doubtful measurements among nine"}}, "caution": "Some of these results are doubtful; see the notes after them.", "first": {"name": "Mo0.75W0.25S2", "formula": "Mo3WS8", "structure_type": "trigonal prisms, with the metals ordered in a 2×2 cell", "edges_against_the_facing_vacuum_eV": {"r2SCAN": {"valence": -6.063, "conduction": -4.268}, "HSE06": {"valence": -6.303, "conduction": -4.122}, "HSE06_with_spin_orbit_shift": {"valence": -6.196, "conduction": -4.132}}, "edges_in_this_cell's_zone": ["K", "K"], "gap_eV": 2.064, "least_direct_gap_eV": 2.064, "vacuum_rise_from_far_to_facing_side_eV": 0.0, "before_relaxing": {"symbols": ["S", "Mo", "S", "S", "Mo", "S", "S", "Mo", "S", "S", "W", "S"], "cell": [[6.3142, 0.0, 0.0], [-3.1571, 5.468258, 0.0], [0.0, 0.0, 17.153204]], "positions": [[-0.0, 1.822753, 7.0], [0.0, 0.0, 8.576602], [-0.0, 1.822753, 10.153204], [-1.57855, 4.556881, 7.0], [-1.57855, 2.734129, 8.576602], [-1.57855, 4.556881, 10.153204], [3.1571, 1.822753, 7.0], [3.1571, 0.0, 8.576602], [3.1571, 1.822753, 10.153204], [1.57855, 4.556881, 7.0], [1.57855, 2.734129, 8.576602], [1.57855, 4.556881, 10.153204]]}, "relaxed": {"symbols": ["S", "Mo", "S", "S", "Mo", "S", "S", "Mo", "S", "S", "W", "S"], "cell": [[6.349669, 0.0, 0.0], [-3.174834, 5.498974, 0.0], [0.0, 0.0, 17.115936]], "positions": [[0.002438, 1.834399, 7.001207], [-3.170105, 5.496244, 8.557968], [0.002438, 1.834399, 10.114729], [-1.587417, 4.582479, 7.0], [-1.587417, 2.754948, 8.557968], [-1.587417, 4.582479, 10.115936], [3.172396, 1.834399, 7.001207], [-0.00473, 5.496244, 8.557968], [3.172396, 1.834399, 10.114729], [1.587417, 4.579663, 7.001207], [1.587417, 2.749487, 8.557968], [1.587417, 4.579663, 10.114729]]}}, "second": {"name": "PtS2", "formula": "PtS2", "structure_type": "octahedra, like CdI₂", "edges_against_the_facing_vacuum_eV": {"r2SCAN": {"valence": -6.638, "conduction": -4.574}, "HSE06": {"valence": -7.033, "conduction": -4.344}, "HSE06_with_spin_orbit_shift": {"valence": -6.944, "conduction": -4.323}}, "edges_in_this_cell's_zone": ["0.49 Å⁻¹ from Γ", "0.46 Å⁻¹ from Γ"], "gap_eV": 2.621, "least_direct_gap_eV": 2.742, "vacuum_rise_from_far_to_facing_side_eV": -0.0, "before_relaxing": {"symbols": ["S", "Pt", "S"], "cell": [[3.4463, 0.0, 0.0], [-1.72315, 2.984583, 0.0], [0.0, 0.0, 16.719636]], "positions": [[-0.0, 1.989722, 7.0], [0.0, 0.0, 8.359818], [1.72315, 0.994861, 9.719636]]}, "relaxed": {"symbols": ["S", "Pt", "S"], "cell": [[3.526141, 0.0, 0.0], [-1.76307, 3.053728, 0.0], [0.0, 0.0, 16.491463]], "positions": [[-0.0, 2.035818, 7.0], [-0.0, 0.0, 8.245732], [1.76307, 1.017909, 9.491463]]}}, "alignment": "type II, with electrons in PtS₂ and holes in Mo₀.₇₅W₀.₂₅S₂, 1.88 eV apart", "barriers_from_first_into_second_eV": {"electron": -0.186, "hole": 0.742}, "stack": {"principal_strains": [[0.0006, 0.0006], [-0.0006, -0.0006]], "spacing_A": 3.39, "rigid_binding_meV_per_A2": 16.08, "rise_of_second_sheet_by_the_dipole_eV": 0.005, "before_relaxing": {"symbols": ["S", "Mo", "S", "S", "Mo", "S", "S", "Mo", "S", "S", "W", "S", "S", "Mo", "S", "S", "Mo", "S", "S", "Mo", "S", "S", "W", "S", "S", "Mo", "S", "S", "Mo", "S", "S", "Mo", "S", "S", "W", "S", "S", "Mo", "S", "S", "Mo", "S", "S", "Mo", "S", "S", "W", "S", "S", "Pt", "S", "S", "Pt", "S", "S", "Pt", "S", "S", "Pt", "S", "S", "Pt", "S", "S", "Pt", "S", "S", "Pt", "S", "S", "Pt", "S", "S", "Pt", "S", "S", "Pt", "S", "S", "Pt", "S", "S", "Pt", "S", "S", "Pt", "S"], "cell": [[12.706512, 0.0, 0.0], [-6.353255, 11.004162, 0.0], [0.0, 0.0, 23.009399]], "positions": [[0.002439, 1.835435, 7.001207], [-3.171896, 5.499349, 8.557968], [0.002439, 1.835435, 10.114729], [-1.588314, 4.585068, 7.0], [-1.588314, 2.756505, 8.557968], [-1.588314, 4.585068, 10.115936], [3.174188, 1.835435, 7.001207], [-0.004732, 5.499349, 8.557968], [3.174188, 1.835435, 10.114729], [1.588314, 4.582251, 7.001207], [1.588314, 2.75104, 8.557968], [1.588314, 4.582251, 10.114729], [-3.174188, 7.337516, 7.001207], [-6.348523, 11.00143, 8.557968], [-3.174188, 7.337516, 10.114729], [-4.764941, 10.087149, 7.0], [-4.764941, 8.258586, 8.557968], [-4.764941, 10.087149, 10.115936], [-0.002439, 7.337516, 7.001207], [-3.18136, 11.00143, 8.557968], [-0.002439, 7.337516, 10.114729], [-1.588313, 10.084332, 7.001207], [-1.588313, 8.253121, 8.557968], [-1.588313, 10.084332, 10.114729], [6.355696, 1.835435, 7.001207], [3.181361, 5.499349, 8.557968], [6.355696, 1.835435, 10.114729], [4.764943, 4.585068, 7.0], [4.764943, 2.756505, 8.557968], [4.764943, 4.585068, 10.115936], [9.527445, 1.835435, 7.001207], [6.348524, 5.499349, 8.557968], [9.527445, 1.835435, 10.114729], [7.94157, 4.582251, 7.001207], [7.94157, 2.75104, 8.557968], [7.94157, 4.582251, 10.114729], [3.179068, 7.337516, 7.001207], [0.004733, 11.00143, 8.557968], [3.179068, 7.337516, 10.114729], [1.588315, 10.087149, 7.0], [1.588315, 8.258586, 8.557968], [1.588315, 10.087149, 10.115936], [6.350817, 7.337516, 7.001207], [3.171896, 11.00143, 8.557968], [6.350817, 7.337516, 10.114729], [4.764943, 10.084332, 7.001207], [4.764943, 8.253121, 8.557968], [4.764943, 10.084332, 10.114729], [7.151969, 5.813161, 16.009399], [7.640681, 7.788266, 14.763667], [5.685834, 7.22395, 13.517936], [8.129393, 2.427265, 16.009399], [8.618105, 4.40237, 14.763667], [6.663257, 3.838054, 13.517936], [2.753562, 10.045531, 16.009399], [9.595528, 1.016474, 14.763667], [7.640681, 0.452158, 13.517936], [3.730986, 6.659635, 16.009399], [4.219697, 8.63474, 14.763667], [2.26485, 8.070424, 13.517936], [4.708409, 3.273739, 16.009399], [5.197121, 5.248844, 14.763667], [3.242273, 4.684528, 13.517936], [-0.667422, 10.892005, 16.009399], [6.174544, 1.862948, 14.763667], [4.219697, 1.298632, 13.517936], [0.310002, 7.506109, 16.009399], [0.798713, 9.481214, 14.763667], [-1.156134, 8.916898, 13.517936], [1.287425, 4.120213, 16.009399], [1.776137, 6.095318, 14.763667], [-0.178711, 5.531002, 13.517936], [2.264849, 0.734317, 16.009399], [2.75356, 2.709422, 14.763667], [0.798713, 2.145106, 13.517936], [-3.110982, 8.352583, 16.009399], [-2.622271, 10.327688, 14.763667], [-4.577118, 9.763372, 13.517936], [-2.133559, 4.966687, 16.009399], [-1.644847, 6.941792, 14.763667], [9.106818, 6.377476, 13.517936], [11.550377, 1.580791, 16.009399], [-0.667424, 3.555896, 14.763667], [10.084241, 2.99158, 13.517936], [6.174546, 9.199057, 16.009399], [0.31, 0.17, 14.763667], [4.70841, 10.609846, 13.517936]]}, "relaxed": {"symbols": ["S", "Mo", "S", "S", "Mo", "S", "S", "Mo", "S", "S", "W", "S", "S", "Mo", "S", "S", "Mo", "S", "S", "Mo", "S", "S", "W", "S", "S", "Mo", "S", "S", "Mo", "S", "S", "Mo", "S", "S", "W", "S", "S", "Mo", "S", "S", "Mo", "S", "S", "Mo", "S", "S", "W", "S", "S", "Pt", "S", "S", "Pt", "S", "S", "Pt", "S", "S", "Pt", "S", "S", "Pt", "S", "S", "Pt", "S", "S", "Pt", "S", "S", "Pt", "S", "S", "Pt", "S", "S", "Pt", "S", "S", "Pt", "S", "S", "Pt", "S", "S", "Pt", "S"], "cell": [[12.706512, 0.0, 0.0], [-6.353255, 11.004162, 0.0], [0.0, 0.0, 23.000036]], "positions": [[0.002121, 1.834994, 7.002027], [-3.171544, 5.499731, 8.559749], [-0.001277, 1.833572, 10.11258], [-1.588815, 4.585347, 7.001432], [-1.589387, 2.75662, 8.559093], [-1.589407, 4.585658, 10.120012], [3.174642, 1.835261, 7.001861], [-0.005089, 5.49931, 8.560324], [3.170533, 1.8373, 10.11495], [1.588608, 4.582611, 7.00287], [1.587305, 2.751274, 8.55844], [1.587179, 4.581746, 10.118896], [-3.174279, 7.337084, 7.002311], [-6.349099, 11.001402, 8.556005], [-3.172326, 7.340701, 10.114762], [-4.765341, 10.087468, 7.0], [-4.764146, 8.259314, 8.556518], [-4.76678, 10.089857, 10.109576], [-0.001947, 7.337259, 7.002363], [-3.181529, 11.002305, 8.557788], [-0.002231, 7.338071, 10.118163], [-1.587901, 10.084846, 7.002508], [-1.587736, 8.254019, 8.558791], [-1.588944, 10.086786, 10.116288], [6.355532, 1.834986, 7.002931], [3.181706, 5.498556, 8.559844], [6.355585, 1.835328, 10.119272], [4.764556, 4.585217, 7.001319], [4.76495, 2.756787, 8.560197], [4.765709, 4.58559, 10.119374], [9.527742, 1.835166, 7.002001], [6.349154, 5.498855, 8.559084], [9.526228, 1.832859, 10.115689], [7.941903, 4.582589, 7.002729], [7.941322, 2.75098, 8.559792], [7.944173, 4.583419, 10.117752], [3.178897, 7.336902, 7.002451], [0.00496, 11.001635, 8.560285], [3.181618, 7.334523, 10.115797], [1.587862, 10.087384, 7.00124], [1.588738, 8.258176, 8.559756], [1.588454, 10.084872, 10.118802], [6.351375, 7.33714, 7.001187], [3.171252, 11.000588, 8.558391], [6.354759, 7.338314, 10.109796], [4.765177, 10.084671, 7.001559], [4.765433, 8.252107, 8.556452], [4.765648, 10.081021, 10.109425], [7.151843, 5.812646, 15.999167], [7.640849, 7.788173, 14.752293], [5.682805, 7.222791, 13.508696], [8.128922, 2.427124, 16.000036], [8.618006, 4.402745, 14.751715], [6.662344, 3.837015, 13.503523], [2.753202, 10.045852, 15.999326], [9.595173, 1.017014, 14.752123], [7.639185, 0.454073, 13.503849], [3.730248, 6.659293, 15.999533], [4.219496, 8.634194, 14.752289], [2.261751, 8.073364, 13.504965], [4.709595, 3.272848, 15.999578], [5.196503, 5.248131, 14.751651], [3.241921, 4.685134, 13.503732], [-0.668168, 10.8932, 15.999011], [6.175055, 1.862456, 14.751985], [4.222944, 1.298759, 13.505005], [0.308778, 7.506193, 15.999169], [0.798577, 9.481117, 14.751298], [-1.155118, 8.913631, 13.504087], [1.287619, 4.120707, 15.999278], [1.775456, 6.095445, 14.750724], [-0.17823, 5.531562, 13.502903], [2.265657, 0.733958, 15.999325], [2.753947, 2.709367, 14.752144], [0.803816, 2.147338, 13.507453], [-3.110239, 8.351854, 15.998742], [-2.620909, 10.327704, 14.751982], [-4.575466, 9.761065, 13.51091], [-2.13349, 4.965872, 15.999352], [-1.644501, 6.941605, 14.750388], [-3.601632, 6.373822, 13.506142], [11.549455, 1.580567, 15.99907], [-0.66747, 3.556588, 14.751058], [10.084657, 2.992942, 13.504262], [6.174524, 9.1999, 15.999492], [0.310554, 0.171088, 14.752284], [4.708001, 10.612182, 13.510468]]}}, "notes_on_the_results": {"warnings": ["One barrier is too near zero for this method to settle the type of alignment."]}, "run_times": ["r²SCAN+rVV10 relaxation of a free sheet in VASP, on 5×5 k-points (12 atoms): 1,232 s on 16 vCPUs (AMD EPYC).", "r²SCAN and HSE06 bands of a free sheet in VASP, on 6×6 k-points (12 atoms): 206 s on 60 vCPUs (Intel Xeon).", "r²SCAN bands of a free sheet with spin–orbit coupling in VASP, on 6×6 k-points (12 atoms): 203 s on 60 vCPUs (Intel Xeon).", "r²SCAN+rVV10 relaxation of a free sheet in VASP, on 9×9 k-points (3 atoms): 196 s on 16 vCPUs (Intel Xeon).", "r²SCAN and HSE06 bands of a free sheet in VASP, on 18×18 k-points (3 atoms): 285 s on 16 vCPUs (AMD EPYC).", "r²SCAN bands of a free sheet with spin–orbit coupling in VASP, on 36×36 k-points (3 atoms): 313 s on 16 vCPUs (AMD EPYC).", "r²SCAN+rVV10 search for the stack's spacing in VASP, on 2×2 k-points (87 atoms): 1,615 s on 60 vCPUs (AMD EPYC).", "r²SCAN+rVV10 relaxation of the stack in VASP, on 2×2 k-points (87 atoms): 1,444 s on 60 vCPUs (AMD EPYC).", "r²SCAN+rVV10 energy and dipole of the stack in VASP, on 2×2 k-points (87 atoms): 694 s on 60 vCPUs (Intel Xeon).", "r²SCAN+rVV10 energy and dipole of the stack's lower sheet in VASP, on 2×2 k-points (48 atoms): 505 s on 60 vCPUs (AMD EPYC).", "r²SCAN+rVV10 energy and dipole of the stack's upper sheet in VASP, on 2×2 k-points (39 atoms): 399 s on 60 vCPUs (AMD EPYC)."]}